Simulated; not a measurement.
{"formula": "SrMoO4", "space_group": "I4_1/a", "property": "the gap's shift by zero-point motion and by warming, and its slope", "method": {"name": "the gap with temperature, starting from the crystal as relaxed in r²SCAN", "program": "VASP 6.6.1; our DFT code; the learned potential PET-OMAD; the learned potential PET-MAD", "settings": {"functional": "r2SCAN"}, "run_in": "r²SCAN", "by_quantity": ["band gap: r²SCAN's gap plus its shift to 300 K, by r²SCAN's harmonic phonons, and in part a learned potential's expansion of a structure that it relaxed and DFT didn't", "slope of the gap with temperature, zero-point shift of the gap: r²SCAN's harmonic phonons, and in part a learned potential's expansion of a structure that it relaxed and DFT didn't"], "in_general": "Second-order perturbation theory (Allen, Heine and Cardona, non-adiabatic) shifts the ground state's band edges by PBEsol's or r²SCAN's harmonic phonons, corrected for long polar waves. Thermal expansion comes from a learned potential, which relaxes the crystal itself, and its effect from the ground state's method. Anharmonicity, spin–orbit coupling and excitons are omitted. PBE's zero-point shifts mostly lie within 25% of measured ones (Miglio and others, 2020), and slopes are usually too gentle. A run that names no functional takes r²SCAN where the tool allows that for the crystal, and otherwise PBEsol. In our tests on 15 crystals, r²SCAN's zero-point shifts were 40% over measured ones at the median. PBEsol's shifts are ABINIT's or Quantum ESPRESSO 7.5's, with our own pseudopotentials. r²SCAN's are VASP's, from displaced supercells. Our scripts join the sums and work out α, the expansion, supercells' force constants and, outside ABINIT, the longest waves."}, "caution": "Some of these results are doubtful; see the notes after them.", "values": {"zero-point_shift_of_the_gap_with_r²SCAN's_phonons_in_meV": -634, "shift_of_the_gap_at_300_K_from_the_static_crystal's_with_r²SCAN's_phonons_in_meV": -828, "change_of_the_gap_with_temperature_near_300_K_with_r²SCAN's_phonons_in_meV/K": -1.11, "change_of_the_gap_with_temperature_near_300_K_at_a_fixed_lattice_with_r²SCAN's_phonons_in_meV/K": -1.126, "zero-point_shift_of_the_gap_at_a_fixed_lattice_with_r²SCAN's_phonons_in_meV": -636, "shift_of_the_gap_at_300_K_at_a_fixed_lattice_with_r²SCAN's_phonons_in_meV": -834, "band_gap_at_300_K_with_r²SCAN's_phonons_in_eV": 3.33, "Fröhlich_coupling_α_of_the_more_strongly_coupled_carrier_with_r²SCAN's_phonons": 5.7}, "structure": {"origin_choice": 2, "cell": {"a": 5.411, "c": 11.987}, "sites": [["Sr", "4a", 0, 0.25, 0.125], ["Mo", "4b", 0, 0.25, 0.625], ["O", "16f", 0.138, 0.0137, 0.7065]], "relaxed_in": "r²SCAN", "starting_structure": "a measured one from the Crystallography Open Database"}, "notes_on_the_results": {"notes": ["The gap with temperature, by the non-adiabatic theory of Allen, Heine and Cardona in VASP, with r²SCAN's electrons and harmonic phonons in the ground state's own cell. Between the ground state's band edges this calculation has a gap of 4.12 eV.", "At a fixed lattice, zero-point motion moves the valence edge (at Γ) by +306 meV and the conduction edge (at Γ) by −330, and so the gap by −636. At 300 K these are +411, −422 and −834 meV.", "For comparison, the long-range field of polar phonons alone would bind a hole by 279 meV (α = 5.7, with ⟨√m⟩² = 3.3 electron masses), and an electron by 256 meV (α = 5.2, with ⟨√m⟩² = 2.7 electron masses). That is Fröhlich's αħω, with ε∞ = 3.5, ε₀ = 9.2 and a mean polar phonon of 48 meV. The Born charges and ε∞ are by perturbation theory in our DFT code, with r²SCAN.", "The phonons' mean energy is 45 meV. The atoms' root mean square displacements along one axis at 0 and 300 K are, in pm: O 6.2 and 10.3; Sr 4.0 and 8.5; Mo 3.6 and 7.8.", "The thermal expansion is by the quasi-harmonic approximation to first order, in the learned potential PET-OMAD, on a structure that the potential relaxed and DFT didn't. Put on the ground state's own cell, it changes the volume by +0.73% at 0 K and +1.56% at 300 K, by which temperature it has changed a by +0.45% and c by +0.65%. In r²SCAN that moves the gap by +2 and +5 meV, with a slope of +0.016 meV/K near 300 K. A second learned potential, PET-MAD, gives its own expansion, likewise of a structure that it relaxed, by which the gap in r²SCAN moves by +1 and +5 meV, with a slope of +0.015 meV/K. Such potentials' expansions are typically 10 to 20% off measurement, and they often err on which axis expands more.", "In all, the gap lies −634 meV from the static crystal's at 0 K, and −828 meV at 300 K. Near 300 K it changes by −1.110 meV/K: −1.126 by vibrations and +0.016 by expansion. With r²SCAN's static gap of 4.16 eV, that leaves 3.33 eV at 300 K.", "The phonons were calculated in one supercell, of 96 atoms and with one wave vector for its electrons, and interpolated to a mesh of 14×14×14, with a correction for longer polar waves. Halving that mesh moves the shifts at 0 and 300 K by 9 and 15 meV, and the slope by 0.04 meV/K. A hole couples so strongly that it may well trap itself, which this theory leaves out. The sum's broadening, of 20 meV, makes the polar phonons' part of the slope a tenth or two too steep."], "on_the_method": {"caveats": ["A hole couples so strongly that it may well trap itself, which this theory leaves out.", "A second learned potential, PET-MAD, gives its own expansion, likewise of a structure that it relaxed, by which the gap in r²SCAN moves by +1 and +5 meV, with a slope of +0.015 meV/K. Such potentials' expansions are typically 10 to 20% off measurement, and they often err on which axis expands more."]}}, "run_times": {"this_calculation": ["Our DFT code, r²SCAN single point, 8 runs (12 atoms): from 3 s (75 k-points) to 18 s (200 k-points) on 4 vCPUs (Intel Xeon), summing to 70 s.", "Our DFT code, r²SCAN DFPT permittivity and Born charges with their ground state (12 atoms, 75 k-points): 31 s on 16 vCPUs (AMD EPYC).", "The learned potential PET-OMAD, relaxation, and quasi-harmonic phonons in supercells (12-atom unit cell): 1.7 min on 4 vCPUs (AMD EPYC).", "Our DFT code, r²SCAN single point with band energies, 7 runs (12 atoms, 75 k-points, bands at 24 k-points): 5 to 6 s each on 4 vCPUs (Intel Xeon), summing to 38 s.", "The learned potential PET-MAD, relaxation, and quasi-harmonic phonons in supercells (12-atom unit cell): 1.8 min on 4 vCPUs (AMD EPYC)."]}}